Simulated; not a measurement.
{"material": "amorphous SiO₂/largely crystalline HfO₂ with an oxide layer of 50% Nd and 50% U, at 3.6×10¹⁴ cations/cm²", "family": "thinner and thicker dipole layers between amorphous silica and largely crystalline hafnia", "design": {"dopant": "U", "codopant": "Nd", "share": 50, "cations": 4}, "added_cations_1e14_per_cm2": {"Nd": 1.81, "U": 1.81}, "method": "Learned potentials made this structure. NEP89 quenched the two films, and PET-MAD relaxed them, and then, with every mass set to 25 u, melted the middle of the stack at 5000 K, held it at 3200 K for 4.5 ps, cooled it to 1400 K in 9 ps and then to 100 K, and relaxed it. r²SCAN in our DFT code at 500 eV (PAW, Γ point, dipole correction) then relaxed it for up to 12 steps, towards 0.12 eV/Å. Atoms tagged 0 stayed where the potentials put them, and those tagged 2 moved as one body. The undoped stacks' and crystalline oxides' values were calculated beforehand in our DFT code, with the same PAW files. A threshold shift is the vacuum step of a blank, which is the same stack with a layer of HfO₂, less this stack's. The learned potential is poor for open 4f shells, so it melted La in place of Nd, and only the DFT relaxation tells the two apart. There Nd is trivalent, with its 4f electrons held in the core, so their levels are left out of the gap. The blank's layer has as many cations as this one. What HSE06 adds to the blank is taken from a blank with eight. No cell was tested for whether bonds still join the silica to the hafnia.", "check_against_measurements": "At this dose the method failed its check. With La, Al and Y, mean shifts from the blank were 0.165 V off, where predicting no shift gives 0.166, though the three came out in the measured order. From the stack with no layer, which wasn't the check's zero, they were 0.05 V off. The measured values were interpolated or scaled from other doses, and the other elements and quantities are unchecked at this one. No measured shift was compared for Nd. No measured shift was compared for U.", "limits": "There is no silicon channel, gate metal or fixed charge, and the layer was put at the interface by hand. The potentials have no explicit long-range electrostatics. PET-MAD's energies favour large dipoles more than r²SCAN's do, so it probably exaggerates differences between layers. The slab's free faces can set its gap. The melt's height is fixed by an assumed volume for each oxide, which the added thickness mostly repeats.", "note": "This is one small glass. Its step scatters from glass to glass by 0.6 to 1.2 V, depending on the layer, so only the mean of many is a prediction. A state's shares are as our DFT code divides it among the atoms, and another division would give other shares.", "caution": "Some of these results are doubtful; see the notes after them.", "zero_of_the_shifts": "The blank only adds HfO₂ to HfO₂, which should shift nothing, yet its vacuum step lies 0.21 ± 0.05 V from that of the stack with no layer, for an unknown cause. So the zero of these shifts is unsure by about that much, and those from the blank were mostly more negative than the measured ones.", "threshold_shift_of_all_cells_V": {"mean": -0.228, "standard_error": 0.063, "cells": 125, "mean_from_the_stack_with_no_layer": -0.016}, "r2SCAN": {"vacuum_step_hafnia_less_silica_eV": -1.599, "slab_gap_eV": 1.55, "highest_filled_state_shares": {"O": 0.94, "Si": 0.01, "Hf": 0.03, "Nd": 0.0, "U": 0.02}, "lowest_empty_state_shares": {"O": 0.14, "Si": 0.0, "Hf": 0.0, "Nd": 0.0, "U": 0.85}, "threshold_shift_V": -0.239, "largest_force_left_eV_per_angstrom": 0.088, "dopants": {"Nd": {"effective_coordination_number": 5.14, "oxygen_bond_angstrom": 2.364, "share_of_its_oxygens_on_Si": 0.58, "share_of_its_oxygens_on_Hf": 0.42}, "U": {"effective_coordination_number": 4.33, "oxygen_bond_angstrom": 2.007, "share_of_its_oxygens_on_Si": 0.5, "share_of_its_oxygens_on_Hf": 0.4}}, "Si_O_Si_bridges": 41, "oxygens_on_one_Si": 14, "O_O_bonds": 0}, "structure_from_the_learned_potentials": {"cell_angstrom": [10.5, 10.5, 28.0], "elements": "O Si Si O O Si Si O O Si O O O O O O Si Si O O O O O Si O O O O O Si O O Si Si Si O O O O O Si O Si O O Si O Si O O O O O O Si Si Si O Si O Si O O O O O Si Si Si O O O O O O O Hf O O Hf Hf O Hf O Hf O O Hf O O O Hf O O Hf O Hf O O Hf O O O O Hf O O O Hf Hf O O O Hf O Hf O Hf O O O Hf O Hf O Hf O O O Hf O O Hf O O Hf O Hf O O O Hf O O O O O Nd O O U O O O U Nd O", "tags": "0111011010010010000011001111000001011000110100110100011000110100110110001221211212112121121222211112112222122112222121112112211212111221221121221111111111111", "positions_angstrom": [[3.617, 1.126, 7.331], [1.841, 1.378, 12.968], [8.187, 2.345, 13.219], [10.238, 1.364, 10.084], [2.63, 7.328, 5.505], [8.177, 6.164, 12.51], [6.505, 1.572, 10.865], [6.095, 4.151, 5.742], [8.439, 6.97, 15.391], [1.507, 3.139, 6.128], [9.418, 0.23, 5.959], [1.702, 8.209, 9.833], [2.141, 4.634, 5.888], [0.182, 6.115, 5.951], [7.7, 0.854, 10.044], [10.441, 2.784, 5.795], [6.279, 2.517, 5.932], [1.749, 6.162, 6.281], [7.219, 9.412, 6.81], [8.988, 1.961, 7.882], [8.411, 1.106, 14.205], [5.2, 0.676, 11.071], [2.459, 2.173, 5.231], [8.832, 9.543, 6.911], [6.336, 8.637, 14.594], [3.918, 9.311, 10.068], [0.466, 6.23, 10.793], [2.829, 0.349, 12.099], [9.32, 8.074, 6.515], [2.61, 7.685, 8.6], [4.846, 8.746, 6.272], [6.202, 2.205, 7.531], [6.778, 5.261, 6.732], [6.933, 7.545, 15.634], [9.443, 6.507, 6.887], [7.811, 3.625, 14.138], [9.209, 2.772, 12.084], [1.699, 2.822, 7.722], [9.465, 6.393, 8.518], [7.808, 2.2, 5.48], [1.306, 7.539, 11.251], [5.349, 7.45, 11.307], [3.26, 8.761, 6.048], [10.146, 3.999, 10.001], [5.09, 1.649, 5.215], [9.194, 1.832, 6.257], [6.141, 2.944, 10.116], [3.668, 0.28, 10.702], [9.324, 9.931, 8.41], [8.411, 5.785, 10.95], [3.969, 6.852, 8.914], [2.619, 8.9, 7.526], [6.53, 4.688, 8.232], [3.002, 1.426, 9.749], [10.404, 2.708, 10.986], [3.077, 2.262, 8.358], [6.088, 8.315, 7.178], [6.265, 6.781, 6.687], [9.74, 5.606, 9.978], [10.176, 3.011, 15.222], [3.602, 1.123, 5.701], [6.754, 5.78, 13.172], [8.343, 5.433, 6.388], [1.749, 6.509, 7.888], [1.244, 2.477, 11.869], [9.472, 5.727, 13.466], [5.746, 3.326, 8.609], [9.051, 0.884, 9.106], [4.863, 7.932, 9.894], [5.972, 8.356, 8.81], [3.092, 10.142, 5.198], [4.138, 3.494, 8.459], [5.811, 6.357, 15.688], [0.336, 7.941, 20.779], [0.385, 9.692, 22.733], [1.727, 9.882, 19.051], [1.751, 9.691, 21.258], [3.377, 7.824, 15.93], [0.842, 7.957, 14.753], [7.0, 2.684, 21.277], [9.396, 4.816, 15.38], [5.588, 0.939, 20.788], [8.164, 9.952, 17.449], [5.131, 2.7, 15.438], [9.591, 4.435, 22.369], [9.171, 9.611, 15.654], [8.443, 9.688, 22.799], [7.673, 4.446, 18.548], [9.403, 1.078, 17.341], [8.111, 4.434, 20.99], [0.369, 5.26, 16.663], [7.0, 6.185, 21.277], [3.186, 9.689, 22.793], [8.445, 6.188, 22.799], [1.75, 2.69, 21.256], [6.844, 9.75, 19.165], [0.022, 7.639, 18.762], [1.375, 2.656, 19.061], [8.275, 7.849, 12.706], [7.003, 9.686, 21.272], [1.327, 7.974, 17.32], [6.603, 0.652, 16.906], [5.63, 2.684, 22.749], [5.584, 4.434, 20.79], [1.749, 6.191, 21.258], [2.866, 7.941, 20.974], [9.394, 5.991, 18.76], [8.114, 7.936, 20.985], [9.59, 7.937, 22.368], [0.403, 4.43, 18.584], [4.115, 6.684, 18.271], [5.585, 7.93, 20.79], [8.444, 2.684, 22.802], [9.592, 0.938, 22.368], [5.63, 6.183, 22.749], [2.847, 9.515, 17.029], [0.334, 4.44, 20.777], [3.14, 2.347, 16.13], [0.274, 8.506, 12.071], [6.964, 8.201, 17.13], [0.387, 2.69, 22.734], [10.162, 1.048, 15.387], [2.942, 4.322, 16.577], [4.333, 4.438, 22.371], [5.629, 9.687, 22.74], [5.6, 7.85, 18.703], [9.292, 3.364, 18.616], [2.868, 0.938, 20.972], [6.787, 6.201, 19.173], [4.333, 7.937, 22.371], [9.606, 9.426, 18.736], [4.428, 9.538, 18.258], [0.467, 0.871, 18.637], [2.864, 4.443, 20.975], [0.386, 6.188, 22.735], [5.534, 0.987, 18.616], [0.339, 0.944, 20.777], [4.334, 0.937, 22.369], [0.668, 0.499, 13.706], [1.452, 0.848, 16.711], [8.116, 0.937, 20.982], [2.634, 6.311, 17.066], [3.187, 2.69, 22.785], [3.187, 6.191, 22.79], [2.54, 7.18, 12.19], [2.62, 2.152, 14.149], [6.688, 2.705, 19.087], [4.389, 7.287, 13.378], [7.669, 4.525, 16.529], [3.816, 0.17, 15.669], [5.937, 4.465, 14.802], [3.943, 1.778, 17.88], [4.358, 4.903, 13.882], [1.561, 6.118, 19.082], [9.81, 8.218, 13.893], [5.82, 0.417, 14.712], [6.806, 1.906, 12.442]]}, "structure_after_r2SCAN": {"cell_angstrom": [10.5, 10.5, 28.0], "elements": "O Si Si O O Si Si O O Si O O O O O O Si Si O O O O O Si O O O O O Si O O Si Si Si O O O O O Si O Si O O Si O Si O O O O O O Si Si Si O Si O Si O O O O O Si Si Si O O O O O O O Hf O O Hf Hf O Hf O Hf O O Hf O O O Hf O O Hf O Hf O O Hf O O O O Hf O O O Hf Hf O O O Hf O Hf O Hf O O O Hf O Hf O Hf O O O Hf O O Hf O O Hf O Hf O O O Hf O O O O O Nd O O U O O O U Nd O", "tags": "0111011010010010000011001111000001011000110100110100011000110100110110001221211212112121121222211112112222122112222121112112211212111221221121221111111111111", "positions_angstrom": [[3.617, 1.126, 7.331], [1.838, 1.419, 12.82], [8.239, 2.47, 13.107], [10.278, 1.343, 10.03], [2.63, 7.328, 5.505], [8.227, 6.365, 12.36], [6.523, 1.56, 10.84], [6.095, 4.151, 5.742], [8.48, 7.187, 15.167], [1.507, 3.139, 6.128], [9.418, 0.23, 5.959], [1.709, 8.195, 9.826], [2.141, 4.634, 5.888], [0.182, 6.115, 5.951], [7.726, 0.85, 10.043], [10.441, 2.784, 5.795], [6.279, 2.517, 5.932], [1.749, 6.162, 6.281], [7.219, 9.412, 6.81], [8.988, 1.961, 7.882], [8.491, 1.287, 14.152], [5.243, 0.636, 11.077], [2.459, 2.173, 5.231], [8.832, 9.543, 6.911], [6.405, 8.856, 14.338], [3.913, 9.311, 10.042], [0.495, 6.186, 10.779], [2.872, 0.366, 12.073], [9.32, 8.074, 6.515], [2.61, 7.685, 8.6], [4.846, 8.746, 6.272], [6.202, 2.205, 7.531], [6.778, 5.261, 6.732], [6.995, 7.793, 15.405], [9.443, 6.507, 6.887], [7.86, 3.816, 13.917], [9.248, 2.814, 11.95], [1.699, 2.822, 7.722], [9.465, 6.393, 8.518], [7.808, 2.2, 5.48], [1.375, 7.466, 11.222], [5.401, 7.516, 11.287], [3.26, 8.761, 6.048], [10.177, 4.002, 9.875], [5.09, 1.649, 5.215], [9.194, 1.832, 6.257], [6.132, 2.932, 10.114], [3.704, 0.279, 10.672], [9.324, 9.931, 8.41], [8.42, 5.793, 10.864], [3.969, 6.852, 8.914], [2.619, 8.9, 7.526], [6.53, 4.688, 8.232], [3.037, 1.427, 9.744], [10.442, 2.727, 10.857], [3.077, 2.262, 8.358], [6.088, 8.315, 7.178], [6.265, 6.781, 6.687], [9.767, 5.6, 9.933], [10.251, 3.259, 14.954], [3.602, 1.123, 5.701], [6.82, 5.984, 13.093], [8.343, 5.433, 6.388], [1.749, 6.509, 7.888], [1.293, 2.517, 11.716], [9.545, 5.942, 13.283], [5.746, 3.326, 8.609], [9.06, 0.878, 9.089], [4.864, 7.937, 9.879], [5.972, 8.356, 8.81], [3.092, 10.142, 5.198], [4.138, 3.494, 8.459], [5.853, 6.619, 15.505], [0.496, 8.208, 20.501], [0.545, 9.96, 22.456], [1.892, 10.137, 18.784], [1.911, 9.958, 20.981], [3.464, 8.066, 15.592], [0.791, 7.9, 14.557], [7.16, 2.951, 21.0], [9.544, 5.087, 15.158], [5.748, 1.206, 20.511], [8.289, 10.208, 17.245], [5.201, 2.872, 15.072], [9.751, 4.702, 22.092], [9.346, 9.784, 15.492], [8.603, 9.955, 22.521], [7.799, 4.704, 18.306], [9.52, 1.333, 17.102], [8.271, 4.701, 20.713], [0.563, 5.494, 16.396], [7.16, 6.452, 20.999], [3.346, 9.956, 22.516], [8.605, 6.455, 22.521], [1.91, 2.957, 20.978], [6.994, 10.017, 18.905], [0.17, 7.902, 18.494], [1.514, 2.915, 18.777], [8.321, 8.025, 12.453], [7.163, 9.953, 20.995], [1.458, 8.256, 17.045], [6.74, 0.904, 16.653], [5.79, 2.951, 22.472], [5.744, 4.701, 20.513], [1.909, 6.458, 20.981], [3.026, 8.208, 20.697], [9.528, 6.267, 18.469], [8.274, 8.203, 20.708], [9.75, 8.204, 22.091], [0.546, 4.684, 18.338], [4.207, 7.004, 17.971], [5.745, 8.197, 20.512], [8.604, 2.951, 22.525], [9.752, 1.205, 22.09], [5.79, 6.45, 22.472], [2.985, 9.763, 16.78], [0.494, 4.706, 20.5], [3.268, 2.588, 15.873], [0.379, 8.507, 11.999], [7.063, 8.494, 16.87], [0.547, 2.957, 22.457], [10.318, 1.323, 15.212], [3.165, 4.589, 16.27], [4.493, 4.705, 22.093], [5.789, 9.954, 22.462], [5.716, 8.105, 18.443], [9.43, 3.641, 18.291], [3.028, 1.206, 20.695], [6.915, 6.471, 18.884], [4.493, 8.204, 22.093], [9.766, 9.704, 18.504], [4.582, 9.815, 17.987], [0.605, 1.105, 18.39], [3.024, 4.71, 20.697], [0.546, 6.455, 22.458], [5.666, 1.245, 18.353], [0.499, 1.211, 20.499], [4.494, 1.204, 22.092], [0.641, 0.513, 13.509], [1.574, 1.083, 16.487], [8.276, 1.204, 20.705], [2.733, 6.565, 16.761], [3.347, 2.956, 22.508], [3.347, 6.458, 22.513], [2.604, 7.129, 12.152], [2.491, 2.276, 14.016], [6.836, 2.965, 18.809], [4.452, 7.404, 13.313], [7.736, 4.769, 16.265], [3.919, 0.407, 15.409], [6.058, 4.685, 14.679], [4.087, 2.048, 17.613], [4.479, 5.045, 13.741], [1.7, 6.389, 18.798], [9.832, 8.536, 13.726], [5.958, 0.619, 14.517], [6.847, 1.928, 12.408]]}, "notes_on_the_results": {"known_limit": "Where our DFT code holds a lanthanide's 4f shell in the core, it uses pslibrary's PAW files with an added f projector. That projector was set by agreement with VASP, so a repeat in VASP isn't wholly independent. "}, "run_times": ["melt and quench of 2 cells with the learned potential PET-MAD, 64 runs (157 atoms): 1,991 to 5,179 s each on 4 vCPUs (AMD EPYC, Intel Xeon).", "r²SCAN relaxation in our DFT code, 126 runs (157 atoms): 367 to 2,082 s each on 16 vCPUs (AMD EPYC, Intel Xeon).", "HSE06 single point in our DFT code, 4 runs (157 atoms): 545 to 947 s each on 16 vCPUs (AMD EPYC)."]}